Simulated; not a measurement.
{"formula": "CoSe2", "space_group": "Pa-3", "property": "relaxed structure and ground state", "method": {"name": "AM05", "program": "VASP 6.6.1", "in_general": "The crystal is relaxed with density functional theory in VASP, a plane-wave PAW code, using AM05, a GGA functional, with spin. DFT starts from a learned potential's guess (PET-MAD or PET-OMat) where that lies near the starting structure, and from the starting structure too where the guess goes far. A few collinear magnetic orders are tried wherever a moment survives, and the relaxation keeps the starting symmetry unless such an order lowers it. All this is at 0 K, for perfectly ordered crystals, without zero-point energy, spin–orbit coupling, a Hubbard U or long-range dispersion forces. VASP gives the energies, forces and stresses, and our own optimiser moves the atoms and the cell, with the stress corrected for the finite cutoff."}, "structure": {"cell": {"a": 5.727}, "sites": [["Co", "4a", 0, 0, 0], ["Se", "8c", 0.3712, 0.3712, 0.3712]], "relaxed_in": "AM05", "starting_structure": "a measured one from the Crystallography Open Database", "before_relaxation": {"space_group": "Pa-3", "cell": {"a": 5.859}, "sites": [["Co", "4a", 0, 0, 0], ["Se", "8c", 0.3795, 0.3795, 0.3795]]}}, "values": {"volume_Å3_per_atom": 15.65, "density_g_per_cm3": 7.67, "formation_energy_eV_per_atom": -0.344, "band_gap_eV": 0.0, "magnetic_order": "none"}, "measured": ["Measured at an unlisted temperature: a = 5.859 Å (Acta Chemica Scandinavica, 1969; COD 9012536). The relaxed volume is 6.6% smaller. In the measured cell, the relaxed fractional coordinates put every atom within 0.09 Å of its measured place."], "notes_on_the_results": {"notes": ["Relaxed CoSe₂: space group Pa-3, 12 atoms in the primitive cell, 15.65 Å³ per atom, 7.67 g/cm³", "Neighbours: Co has 6 Se at 2.37 Å [CoSe₆ octahedron, angles 84 to 96°]. Se has 3 Co at 2.37 Å and 1 Se at 2.55 Å.", "Formation energy: −0.344 eV per atom, from ferromagnetic hcp Co (space group P6_3/mmc) and trigonal Se (space group P3_121).", "Magnetism: no moments. Weak ones appear on a coarse mesh of k-points, but not on the finest.", "Band gap (AM05): none, so it is a metal. The density of states at the Fermi level, averaged over about 0.1 eV, is 0.86 per eV per atom."]}, "run_times": {"this_calculation": ["VASP, AM05 single point, 9 runs (12 atoms): from 20 s (128 k-points, light settings) to 2.9 min (250 k-points, spin-polarised) on 16 vCPUs, summing to 12 min.", "VASP, AM05 single point, 3 runs (24 atoms, spin-polarised, light settings): from 3.8 min (4×4×4 k-mesh) to 6.2 min (64 k-points) on 32 vCPUs (AMD EPYC), summing to 15 min.", "The learned potential PET-OMat, finite-difference Hessian to precondition DFT's relaxation (12 atoms): 7 s on 4 vCPUs (Intel Xeon).", "VASP, AM05 relaxation (12 atoms, 5×5×5 k-mesh, spin-polarised, 4 steps): 5.0 min on 16 vCPUs (AMD EPYC).", "VASP, AM05 single point with band energies (12 atoms, 250 k-points, bands at 65 k-points): 97 s on 16 vCPUs (AMD EPYC).", "Together these used 13 vCPU-hours."]}}